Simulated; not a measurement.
{"molecule": "MoOClBr", "what": "The cross section and rate for the ionisation of bromochlorooxomolybdenum by electrons, with its polarisability, in the gas", "formula": "BrClMoO", "about": "Each species is calculated as one molecule in vacuum, in its lowest form found. Molecules are chosen to fill series, and some have never been made.", "series": ["The ions of MoOClX, in the gas", "The ions of MoOₙClBr, in the gas"], "method": {"structure": "The lowest form found of the neutral, a triplet, from starts that the learned potential OrbMol-v2 proposed. It was relaxed in ωB97X-D3(BJ), in PySCF.", "cross_section": "The binary-encounter-Bethe (BEB) model of Kim and Rudd (Phys. Rev. A 50, 3954), a formula with no fitted constant, on the binding and kinetic energies of Hartree–Fock orbitals from PySCF 2.15.1. Those are in def2-TZVP. The level with the largest share (75%) of the orbital that ωB97X-D3(BJ)'s ion lacks is moved to ωB97M-V's vertical ionisation energy, as is any that lies above that, and the others keep Hartree–Fock's energies, which are often too deep. The rates depend strongly on those levels, so they're rougher than the peak. It's the total over all the ions that a collision gives, but leaves out excitation followed by autoionisation. Orbitals of like energies are listed together. Atoms beyond Ne have that basis uncontracted, and SBKJC core potentials, after Huo and Kim (Chem. Phys. Lett. 319, 576). Ionisation from those cores is left out.", "on_G₀W₀'s_levels": "The same sum, on ωB97X-D3(BJ)'s orbitals in that basis, with their binding energies from PySCF's G₀W₀ (density-fitted, by analytic continuation), and with no level moved. Each estimates a band of the photoelectron spectrum, without spin–orbit coupling, though beyond about 20 eV a real band often breaks up into satellites. Levels that DFT puts deeper than 40 eV only keep DFT's energies, and are marked so. A level's make-up is Löwdin's, in the free atoms' orbitals. Each spin has levels of its own, which only roughly stand for the ion's multiplets.", "dipole_and_polarisability": "ωB97M-V without its VV10 term, in PySCF, with all electrons in x2c-TZVPPall and diffuse functions. The polarisability is the electronic part alone, from the dipole in small static fields."}, "checks_against_measurements": ["On 1 measured peak cross section of a transition metal's compound, BEB on Hartree–Fock's levels is off by 0.30 Å² (2.0%), but that is too few to judge. BEB on G₀W₀'s levels is off by 9.7%.", "The rates, and the cross sections away from the peak, aren't checked.", "On 23 measured first photoelectron bands of transition metals' compounds (mostly closed shells), G₀W₀ is off by a mean of 0.25 eV (2.6%) and at most 0.7 eV, which passes the limit of 5% that was set beforehand. Their deeper levels aren't checked.", "On 16 measured polarisabilities (of hydrides, halides, three metallocenes and OsO4), ωB97M-V is off by a mean of 0.31 Å³ (3.6%), which passes the limit of 6% that was set beforehand, as do its trends. It had no case like this one, so this counts as unchecked."], "vertical_ionisation_energy_eV": {"ωB97M-V": 9.53, "PBE0-D3(BJ)": 9.36, "r²SCAN-D4": 9.06, "B2GP-PLYP-D3(BJ)": 9.11, "CCSD(T)": 9.24}, "Hartree–Fock_orbitals_[binding_eV,kinetic_eV,electrons]": [[11.0, 32.9, 1, "moved to the ionisation energy"], [11.6, 27.1, 1], [11.9, 18.2, 2], [12.1, 31.8, 1], [12.8, 25.3, 2], [13.1, 22.9, 2], [13.2, 32.3, 1], [13.3, 25.7, 1], [14.5, 26.5, 1], [14.8, 47.4, 1], [15.1, 35.0, 1], [15.2, 41.5, 1], [16.4, 46.7, 1], [16.8, 62.7, 1], [17.3, 59.0, 2], [17.4, 67.6, 1], [28.1, 14.3, 2], [29.5, 15.9, 2], [33.9, 81.8, 1], [36.1, 86.1, 1], [50.9, 51.0, 2], [54.2, 49.8, 1], [56.3, 49.9, 3], [83.7, 33.1, 1], [87.0, 32.7, 1], [561.9, 794.6, 2]], "BEB_cross_section_Å²": {"10 eV": 0.0336, "12 eV": 0.214, "15 eV": 1.53, "20 eV": 4.37, "30 eV": 8.12, "50 eV": 11.1, "70 eV": 11.8, "100 eV": 11.5, "200 eV": 9.16, "500 eV": 5.42, "1000 eV": 3.29}, "its_peak": {"eV": 74, "Å²": 11.8}, "BEB_rate_coefficient_for_Maxwellian_electrons_m³_per_s": {"kT = 2 eV": {"value": 2.2e-16, "with_the_methods'_highest_and_lowest_ionisation_energies": [2.2e-16, 2.5e-16]}, "kT = 3 eV": {"value": 2.1e-15, "with_the_methods'_highest_and_lowest_ionisation_energies": [2.1e-15, 2.2e-15]}, "kT = 5 eV": {"value": 1.5e-14, "with_the_methods'_highest_and_lowest_ionisation_energies": [1.5e-14, 1.5e-14]}, "kT = 10 eV": {"value": 8.1e-14, "with_the_methods'_highest_and_lowest_ionisation_energies": [8.1e-14, 8.2e-14]}}, "on_G₀W₀'s_levels": {"G₀W₀_levels_[binding_eV,kinetic_eV,electrons,make-up]": [[9.4, 43.8, 1, "47% Mo 4d, 33% Br 4p"], [10.0, 43.1, 1, "61% Mo 4d"], [11.3, 20.4, 3, "86% Br 4p"], [11.9, 22.9, 1, "56% Br 4p, 30% Cl 3p"], [12.2, 24.9, 3, "78% Cl 3p"], [12.3, 32.4, 2, "44% Br 4p, 29% Cl 3p"], [12.9, 31.8, 1, "47% Cl 3p, 43% Mo 4d"], [13.4, 26.6, 1, "59% Cl 3p"], [13.7, 30.2, 1, "46% Cl 3p, 24% Mo 4d"], [14.5, 55.9, 2, "68% O 2p, 29% Mo 4d"], [14.8, 62.5, 2, "59% O 2p, 26% Mo 4d"], [14.9, 51.1, 2, "52% O 2p, 31% Mo 4d"], [24.1, 14.6, 2, "91% Br 4s"], [24.9, 16.1, 2, "90% Cl 3s"], [29.1, 85.3, 2, "80% O 2s"], [46.6, 50.6, 2, "99% Mo 4p", "DFT's"], [48.9, 49.9, 4, "96% Mo 4p", "DFT's"], [75.1, 33.1, 2, "97% Mo 4s", "DFT's"], [525.1, 793.8, 2, "100% O 1s", "DFT's"]], "BEB_cross_section_Å²": {"10 eV": 0.0353, "12 eV": 0.411, "15 eV": 2.28, "20 eV": 5.65, "30 eV": 9.83, "50 eV": 13.0, "70 eV": 13.6, "100 eV": 13.2, "200 eV": 10.4, "500 eV": 6.1, "1000 eV": 3.69}, "its_peak": {"eV": 71, "Å²": 13.6}, "BEB_rate_coefficient_for_Maxwellian_electrons_m³_per_s": {"kT = 2 eV": 3.3e-16, "kT = 3 eV": 2.9e-15, "kT = 5 eV": 2e-14, "kT = 10 eV": 1e-13}, "agreement": "Its first level, at 9.42 eV, is 1% below ωB97M-V's vertical ionisation energy without its spin–orbit shift. Its peak is 16% above that on Hartree–Fock's levels, and its rate at kT = 3 eV is 40% above theirs."}, "in_ωB97M-V": {"dipole_moment_D": 0.18, "mean_polarisability_Å³": 11.5}, "atoms_in_ωB97X-D3(BJ)_Å": "Mo 0.000 0.000 0.000; O 0.385 -1.589 0.097; Cl -2.048 0.653 -0.723; Br 1.638 1.649 0.630", "run_times": ["ωB97X-D3(BJ) relaxations of a neutral species, with its vibrations, and its single points in four functionals and with spin–orbit coupling, and its ions at that structure, its Hartree–Fock orbitals and its dipole in small fields, in PySCF (4 atoms): 1,383 s on 4 vCPUs (AMD EPYC).", "ωB97X-D3(BJ) single points of a neutral and its cation, with the neutral's Hartree–Fock orbitals and G0W0 levels, in PySCF (4 atoms): 138 s on 4 vCPUs (Intel Xeon)."]}